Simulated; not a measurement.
{"formula": "MgCrP2O7", "space_group": "P-1", "property": "magnetic ground state among collinear orders", "method": {"name": "r²SCAN+U (U = 1 eV on Cr)", "program": "dft", "known_error": "On oxides and halides with a U in our tests, it told rightly whether a magnet has a net moment or is an antiferromagnet in 158 of 184, missed measured ordered moments by 0.3 μB on average, and gave an order to 10 of 11 that really have none. Its competing phases and elements may have used any of our builds. Put on one zero, their energies agreed within 0.13 meV per atom in nine of ten, but about one magnetic run in fifty ended in another state."}, "notes": ["The moments are spins alone, and a site's is that within a sphere whose radius is about 0.4 of its atom's shortest bond.", "In our tests on oxides, the gap in r²SCAN with a U missed measured ones by 0.5 eV on average, and was about as often too wide as too narrow."], "caution": "Some of these results are doubtful; see the notes after them.", "values": {"magnetic_order": "antiferromagnetic", "kind_of_order_is_decided_in_this_method": true, "net_moment_μB_per_formula_unit": 0.0, "site_moments_μB": {"Cr": [3.05, -3.05]}, "list_of_orders": [{"order": "spins opposed in all of the Cr–Cr pairs at 3.34 Å, none at 5.18 Å, half at 5.54 Å, none at 5.88 Å and none at 6.27 Å", "energy_meV_per_magnetic_atom": -3.4}, {"order": "the ground state's order (spins opposed in all of the Cr–Cr pairs at 3.34 Å, all at 5.18 Å, all at 5.54 Å, all at 5.88 Å and none at 6.27 Å)", "energy_meV_per_magnetic_atom": -3.4}, {"order": "spins opposed in all of the Cr–Cr pairs at 3.34 Å, all at 5.18 Å, none at 5.54 Å, none at 5.88 Å and all at 6.27 Å", "energy_meV_per_magnetic_atom": -3.0}, {"order": "spins opposed in all of the Cr–Cr pairs at 3.34 Å, none at 5.18 Å, half at 5.54 Å, all at 5.88 Å and all at 6.27 Å", "energy_meV_per_magnetic_atom": -2.9}, {"order": "parallel spins", "energy_meV_per_magnetic_atom": 0}]}, "structure": {"cell": {"a": 6.268, "b": 6.345, "c": 7.19, "alpha": 69.78, "beta": 74.92, "gamma": 81.34}, "sites": [["Mg", "2i", 0.0658, 0.2118, 0.3077], ["Cr", "2i", 0.3218, 0.409, 0.7234], ["P", "2i", 0.1691, 0.7107, 0.2659], ["P", "2i", 0.3877, 0.8635, 0.8201], ["O", "2i", 0.0094, 0.5575, 0.2537], ["O", "2i", 0.0551, 0.8694, 0.3852], ["O", "2i", 0.2462, 0.7183, 0.7716], ["O", "2i", 0.256, 0.8755, 0.0446], ["O", "2i", 0.3743, 0.1051, 0.6884], ["O", "2i", 0.3548, 0.564, 0.3537], ["O", "2i", 0.3825, 0.2387, 0.1619]], "relaxed_in": "r²SCAN+U (U = 1 eV on Cr)", "starting_structure": "a calculated one from the Materials Project"}, "ground_state": {"method": "r²SCAN+U", "program": "dft", "energy_above_hull_meV_per_atom": 41}, "notes_on_the_results": {"notes": ["By their coarse meshes of k-points, the list's energies can be several meV off.", "Another structure of this formula, one from the Materials Project in space group P-1 too but with its atoms arranged differently, lies 30 meV per atom below the crystal.", "Spins are opposed in all of the Cr–Cr pairs at 3.34 Å. The spins form alternating (001) layers, 2.9 to 3.6 Å apart.", "This is the lowest state found from 16 collinear starts. The list's distances and energies, per Cr, are from rougher runs with fewer k-points, on the structure relaxed from parallel spins. With the full k-points, and relaxed only where that promised a gain, this state lies 3.4 meV per Cr below parallel spins. Relaxing this order promised next to no gain, so its structure is the one to which the parallel start relaxed. The order that is lowest in the list has no final run to set against this one, so the pattern of the opposed spins is in doubt. The list leaves out further states, from −2.8 up.", "The electrons with a U may settle in several states, and this is the lowest that a search found in this cell."]}}